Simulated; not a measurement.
{"formula": "Cs5P5Se12", "space_group": "P-4", "property": "relaxed structure and ground state", "method": {"name": "r²SCAN", "program": "dft", "in_general": "The crystal is relaxed with density functional theory in a plane-wave PAW code, using r²SCAN, a meta-GGA functional, with spin. DFT starts from a learned potential's guess (PET-MAD or PET-OMat) where that lies near the starting structure, and from the starting structure too where the guess goes far. A few collinear magnetic orders are tried wherever a moment survives, and the relaxation keeps the starting symmetry unless such an order lowers it. All this is at 0 K, for perfectly ordered crystals, without zero-point energy, spin–orbit coupling, a Hubbard U or long-range dispersion forces."}, "values": {"volume_Å3_per_atom": 34.85, "density_g_per_cm3": 3.83, "formation_energy_eV_per_atom": -0.749, "cohesive_energy_eV_per_atom": 3.05, "band_gap_eV": 1.81, "least_direct_gap_eV": 1.97, "magnetic_order": "none"}, "structure": {"cell": {"a": 14.173, "c": 7.633}, "sites": [["Cs", "2e", 0, 0, 0.2477], ["Cs", "4h", 0.0348, 0.3217, 0.2524], ["Cs", "4h", 0.3071, 0.3444, 0.7247], ["P", "2g", 0, 0.5, 0.7511], ["P", "4h", 0.1107, 0.743, 0.7458], ["P", "4h", 0.1979, 0.6076, 0.7306], ["Se", "4h", 0.0344, 0.316, 0.7452], ["Se", "4h", 0.1258, 0.5215, 0.9484], ["Se", "4h", 0.145, 0.8222, 0.5113], ["Se", "4h", 0.1462, 0.8136, 0.9883], ["Se", "4h", 0.1641, 0.5382, 0.4864], ["Se", "4h", 0.343, 0.6288, 0.7893]], "relaxed_in": "r²SCAN", "starting_structure": "a measured one from the Crystallography Open Database", "before_relaxation": {"space_group": "P-4", "cell": {"a": 13.968, "c": 7.546}, "sites": [["Cs", "2e", 0, 0, 0.2477], ["Cs", "4h", 0.0355, 0.324, 0.2544], ["Cs", "4h", 0.3124, 0.3453, 0.7288], ["P", "2g", 0, 0.5, 0.754], ["P", "4h", 0.1125, 0.7436, 0.7463], ["P", "4h", 0.1994, 0.6076, 0.7322], ["Se", "4h", 0.0355, 0.3129, 0.7479], ["Se", "4h", 0.1275, 0.5222, 0.9526], ["Se", "4h", 0.1473, 0.822, 0.5089], ["Se", "4h", 0.1492, 0.8144, 0.991], ["Se", "4h", 0.1651, 0.5356, 0.4867], ["Se", "4h", 0.3466, 0.6302, 0.7868]]}}, "measured": ["Measured at 292 K: a = 13.968 Å and c = 7.546 Å (Chung et al., Chemical Communications, 2007; COD 7102351). The relaxed volume is 4.1% larger. In the measured cell, the relaxed fractional coordinates put every atom within 0.09 Å of its measured place."], "notes_on_the_results": {"notes": ["Relaxed Cs₅P₅Se₁₂: space group P-4, 44 atoms in the primitive cell, 34.85 Å³ per atom, 3.83 g/cm³", "Neighbours: Cs1 has 8 Se at 3.74 to 3.90 Å, 2 Cs at 3.78 and 3.85 Å and 2 P at 3.97 Å [2 more Se at 4.51 Å]. Cs2 has 10 Se at 3.69 to 4.00 Å [1 more Se at 4.79 Å]. Cs3 has 9 Se at 3.73 to 4.09 Å [1 more Se at 4.66 Å]. P1 has 4 Se (2 at 2.35 and 2 at 2.65 Å, the nearest two 100° apart). P2 has 3 Se (1 at 2.16, 1 at 2.17 and 1 at 2.22 Å), 1 P at 2.29 Å and 1 Cs at 3.97 Å. P3 has 3 Se (1 at 2.13, 1 at 2.16 and 1 at 2.30 Å) and 1 P at 2.29 Å. Se1 has 2 P at 2.22 and 2.65 Å (102° apart) and 3 Cs (1 at 3.76, 1 at 3.87 and 1 at 3.89 Å). Se2 has 2 P at 2.30 and 2.35 Å (87° apart) and 3 Cs (1 at 3.88, 1 at 3.94 and 1 at 3.98 Å). Se3 and Se4 have 1 P at 2.16 to 2.17 Å and 5 Cs at 3.69 to 3.95 Å. Se5 has 1 P at 2.16 Å and 4 Cs at 3.73 to 4.00 Å. Se6 has 1 P at 2.13 Å and 3 Cs (1 at 3.82, 1 at 4.03 and 1 at 4.09 Å).", "Formation energy: −0.749 eV per atom, from bcc Cs (space group Im-3m), black P (space group Cmce; measured enthalpies usually start from red P or else from white P, which lies higher) and trigonal Se (space group P3_121).", "Magnetism: no moments survive from a start with parallel spins.", "Band gap (r²SCAN): 1.81 eV, indirect, from Γ to M. The least direct gap is 1.97 eV, at M."]}, "run_times": {"this_calculation": ["The learned potential PET-MAD, first guess at the structure, which DFT may not use (44 atoms): 14 s on 4 vCPUs (AMD EPYC).", "r²SCAN single point, 2 runs (44 atoms): 24 s (8 k-points, spin-polarised) and 40 s (24 k-points) on 16 vCPUs (AMD EPYC).", "r²SCAN relaxation (44 atoms, 8 k-points, 7 steps): 72 s on 16 vCPUs (AMD EPYC).", "r²SCAN single point with band energies, 2 runs (44 atoms, 8 k-points): 38 s (bands at 6 k-points) and 50 s (bands at 11 k-points) on 16 vCPUs (AMD EPYC).", "Together these used 61 vCPU-minutes."]}}